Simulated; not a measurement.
{"formula": "CaFe3Al9", "space_group": "C2/m", "property": "electric field gradients and quadrupole couplings", "method": {"name": "r²SCAN", "program": "dft", "known_error": "In our tests on 74 crystals, none a known magnet or with a U, 83 quadrupole couplings lay typically 10% from the measured ones, but small ones can be far off, and in four salts with nearly degenerate d orbitals Fe's Mössbauer splittings were mostly 1.6 to 3 times too large."}, "notes": ["The gradients are for atoms at rest. Vzz is the tensor's principal value of largest size. A coupling is the size of eQVzz/h, for the isotope's tabulated quadrupole moment Q (Stone, IAEA, INDC(NDS)-0833, 2021). A site's number counts its element's sites in the structure's order.", "The gradients are those of the magnetic state, whose order, uneven filling of the orbitals or slight distortion can give a site a gradient or an asymmetry that the structure's symmetry forbids. Where it makes a site's atoms differ, the largest is given. An NQR line leaves out the hyperfine field of that order, which would split it.", "The remaining notes are on the crystal's structure and ground state.", "r²SCAN puts the magnetic metals Cr, Fe and Co too low in energy beside many of their compounds, so one that has been made can seem unstable, most of all where that element is among its competing phases.", "r²SCAN can give a metal moments that are too large, or that the real one lacks, and can choose the wrong order."], "caution": "Some of these results are doubtful; see the notes after them.", "structure": {"cell": {"a": 5.023, "b": 12.634, "c": 6.683, "beta": 110.87}, "sites": [["Ca", "2a", 0, 0, 0], ["Fe", "2d", 0, 0.5, 0.5], ["Fe", "4e", 0.25, 0.25, 0], ["Al", "2c", 0, 0, 0.5], ["Al", "8j", 0.0955, 0.3853, 0.2181], ["Al", "8j", 0.1714, 0.177, 0.3384]], "relaxed_in": "r²SCAN", "starting_structure": "a calculated one, made by putting other elements into a structure from the Materials Project or the Crystallography Open Database and relaxing it with the learned potential PET-OMat"}, "values": {"sites": {"Ca": {"Vzz_1e21_V_per_m2": 1.31, "asymmetry": 0.83, "isotope": "43Ca", "quadrupole_coupling_size_MHz": 1.29, "highest_NQR_line_MHz": 0.256}, "Fe1": {"Vzz_1e21_V_per_m2": -1.42, "asymmetry": 0.65}, "Fe2": {"Vzz_1e21_V_per_m2": 2.56, "asymmetry": 0.62}, "Al1": {"Vzz_1e21_V_per_m2": -2.43, "asymmetry": 0.11, "Vzz_axis": "towards a neighbouring Fe", "isotope": "27Al", "quadrupole_coupling_size_MHz": 8.62, "highest_NQR_line_MHz": 2.58}, "Al2": {"Vzz_1e21_V_per_m2": 2.9, "asymmetry": 0.71, "Vzz_axis": "at 89° to its shortest bond (to Fe)", "isotope": "27Al", "quadrupole_coupling_size_MHz": 10.3, "highest_NQR_line_MHz": 2.85}, "Al3": {"Vzz_1e21_V_per_m2": -1.54, "asymmetry": 0.94, "Vzz_axis": "towards a neighbouring Al", "isotope": "27Al", "quadrupole_coupling_size_MHz": 5.47, "highest_NQR_line_MHz": 1.46}}}, "ground_state": {"method": "r²SCAN", "program": "dft", "energy_above_hull_meV_per_atom": 1, "magnetic_order": "ferromagnetic"}, "notes_on_the_results": {"notes": ["By Löwdin's projections, Al1's p orbital along the axis of Vzz holds 0.86 electrons, and the two across it 0.72 each on average; Al2's p orbital along the axis of Vzz holds 0.68 electrons, and the two across it 0.83 each on average; Al3's p orbital along the axis of Vzz holds 0.82 electrons, and the two across it 0.71 each on average. These counts move charge from anions to cations, so they compare only between sites with like neighbours, and to about 0.03 electron. In our tests an imbalance of under 0.2 electron followed the gradient poorly.", "At Ca, Fe1 and Fe2, a coarser mesh of k-points may change the gradient by up to a quarter, or by 0.04 × 10²¹ V/m² where it is small.", "Where the asymmetry is near 1, Vzz's sign and axis say little."]}, "run_times": {"this_property": ["r²SCAN single point with electric field gradients, 2 runs (13 atoms, spin-polarised): 35 s (450 k-points) and 67 s (1,029 k-points) on 16 vCPUs (AMD EPYC).", "r²SCAN single point (13 atoms, 640 k-points, spin-polarised): 56 s on 16 vCPUs (AMD EPYC).", "Together these used 42 vCPU-minutes."]}}